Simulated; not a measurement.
{"formula": "Cu4CdZnSn2S8", "space_group": "P-42m", "property": "point defect", "of": {"defect": "Fe on Sn's site", "site": ["Sn", "1d", 0.5, 0.5, 0]}, "method": {"name": "HSE06 supercell at one k-point, with the atoms held where r²SCAN left them after a search in PBEsol, and corrected for its size", "program": "VASP 6.6.1, with our DFT code for the band gap and the permittivities, and pydefect 0.10.1 for the correction", "known_error": "Twelve levels of V to Ni in five semiconductors, none an oxide or halide, lay 0.2 eV too near the valence band on average and up to 0.75."}, "notes": ["Only the nearest neighbours are listed, so longer bonds may be left out.", "The remaining notes are on the crystal's structure and ground state.", "r²SCAN puts Cu's and Ag's filled d levels too high, so such a compound's gap is typically 0.6 to 1.1 eV too narrow, and can close."], "caution": "Some of these results are doubtful; see the notes after them.", "values": {"host_band_gap_eV": 1.14, "stable_charges": [0, -1], "further_charges_may_be_stable": true, "transition_levels": [{"charges": "0/-1", "above_valence_band_eV": null, "below_conduction_band_eV": null}]}, "structure": {"cell": {"a": 5.488, "c": 10.894}, "sites": [["Cu", "4m", 0, 0.5, 0.256], ["Cd", "1a", 0, 0, 0], ["Zn", "1b", 0.5, 0.5, 0.5], ["Sn", "1c", 0, 0, 0.5], ["Sn", "1d", 0.5, 0.5, 0], ["S", "4n", 0.2569, 0.2569, 0.142], ["S", "4n", 0.2558, 0.2558, 0.6303]], "relaxed_in": "r²SCAN", "starting_structure": "a calculated one from the Materials Project"}, "ground_state": {"method": "r²SCAN", "program": "our DFT code", "energy_above_hull_meV_per_atom": 10, "magnetic_order": "none"}, "notes_on_the_results": {"notes": ["Charges from +2 to −4 were calculated, in a supercell of 64 atoms whose images lie 11.0 Å apart. There, at one mean-value k-point, away from Γ, VASP relaxed 34 defect structures with PBEsol, and then, with r²SCAN, the best at each charge that the defect held. A relaxation stops, often at its first step in the second functional, once it is predicted to gain under 4 meV more in the first or 8 meV in the second, and that gain is counted. One that runs out of steps may have up to 50 meV left. The size correction (after Kumagai and Oba) uses a static permittivity of 11.0 to 11.5 by axis, from our DFT code's perturbation theory with r²SCAN. That functional gives this crystal a direct gap of only 0.31 eV, so the permittivity is a rough one, from a coarse k-mesh that avoids the points of high symmetry. Of two sites it is on the one that is lowest at a charge of −2, by 0.02 eV in PBEsol. Its other charges were started only there, and on another site its levels may differ.", "VASP then ran HSE06 on four of the defect's structures and on the perfect cell, with the atoms held. Those are the states that were stable in r²SCAN or might become so, with any other spin that lay lowest in PBEsol but that neither of the two could hold, and the hybrid hasn't tested any other charge. The valence-band top is the perfect cell's highest level, moved by r²SCAN's step from its k-point to the true top, and the gap of 1.1 eV is HSE06's by our DFT code. These values leave out spin–orbit coupling, which narrows the ground state's gap by 0.02 eV.", "A carrier is widely spread in the hybrid. In so small a cell its exchange with itself and the size correction then make its level too deep, so that isn't settled. In our tests such acceptors came out 0.15 to 0.35 eV deeper than measured.", "As the Fermi level rises through the gap, the defect's charge goes from 0 to −1. (0/−1) isn't settled, and came out 0.23 eV above the valence-band top and 0.91 eV below the conduction-band bottom. No positive state was found to be stable in the gap (though +1 misses by under 0.01 eV).", "Counting from the valence-band top, the study from r²SCAN's energies, in the same gap, has (0/−1) at 0.12 eV.", "At a charge of −1, with five unpaired electrons and 84% of the atoms' spin on one Fe, it has 4 S at 2.31 Å, where Sn had 4 S at 2.44 Å. At a charge of 0, with four unpaired electrons and 82% of the atoms' spin on one Fe, it has 4 S at 2.30 Å, where Sn had 4 S at 2.44 Å.", "At a charge of 0 a carrier has a wide orbital, which in so small a cell gains up to 0.10 eV too much by exchange with itself, so it may be bound that much less.", "Where Fe has a partly filled d or f shell, its levels are less sure, since its structures and spins come from semilocal functionals, and a hybrid too can misplace such a shell. At a charge of +2 a state with four unpaired electrons lay lowest in PBEsol, but had some of its charge in a band. So the one that was kept, with no unpaired electrons, may be an excited state, and that charge more stable than it seems.", "These further numbers aren't settled. A state at a charge of +2 isn't counted, since a carrier is held only weakly or loosely, and a distortion that wasn't calculated might trap it. If it is counted, then by HSE06's own states, at +2, +1, 0 and −1, the uncounted state at a charge of +2 misses being stable by 0.46 eV. The energy of so spread a hole depends on the cell. At its one k-point, the perfect crystal's highest filled level lies 0.11 eV below the valence-band top, and the hole gains up to 0.10 eV by exchange with itself."]}, "run_times": {"this_property": ["Our DFT code, r²SCAN single point (16 atoms, 36 k-points): 11 s on 4 vCPUs (Intel Xeon).", "Our DFT code, HSE06 single point with band energies (16 atoms, 75 k-points, bands at 4 k-points): 4.2 min on 16 vCPUs (Intel Xeon).", "Our DFT code, r²SCAN single point with band energies (16 atoms, 64 k-points, bands at 4 k-points): 12 s on 4 vCPUs (Intel Xeon).", "Our DFT code, r²SCAN DFPT permittivity and Born charges with their ground state (16 atoms, 32 k-points): 3.0 min on 16 vCPUs (Intel Xeon).", "Our DFT code, r²SCAN DFPT Γ-point phonons with their ground state (16 atoms, 32 k-points): 17 min on 16 vCPUs (Intel Xeon).", "pydefect, finite-size charge corrections, 41 runs: 1 to 4 s each on 4 vCPUs, summing to 95 s.", "Its runs, timed or not, include those on the perfect crystal, and the semilocal search for the defect's structures."]}}